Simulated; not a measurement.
{"formula": "Rb2TeBr6", "space_group": "Fm-3m", "property": "the band gap in LAK, TASK, mTASK or HLE17, semilocal stand-ins for a hybrid", "method": {"name": "a meta-GGA made for gaps, starting from the crystal as relaxed in r²SCAN+rVV10", "program": "VASP 6.6.1", "settings": {"functional": "LAK"}, "run_in": "LAK", "in_general": "Each meta-GGA is self-consistent on the ground state's structure and magnetic order, without spin–orbit coupling. Against measured gaps, our mean signed errors for s–p semiconductors and for insulators over 4.5 eV were: TASK +0.1 and −0.5 eV, mTASK +0.4 and +0.5, LAK −0.2 and −2.4, HLE17 −0.3 and −1.7, and r²SCAN −0.6 and −2.5. All were low for oxides with empty d shells, and TASK averaged −0.7 in oxides and fluorides. VASP gives the levels, and our own scripts find the band edges. Any check in GPAW calls Libxc through a wrapper of our own for LAK and HLE17, and makes some of its PAW files afresh."}, "values": {"band_gap_in_LAK_in_eV": 2.08, "excess_of_the_least_direct_gap_over_the_band_gap_in_LAK_in_eV": 0.32}, "structure": {"cell": {"a": 10.701}, "sites": [["Rb", "8c", 0.25, 0.25, 0.25], ["Te", "4a", 0, 0, 0], ["Br", "24e", 0.2528, 0, 0]], "relaxed_in": "r²SCAN+rVV10", "starting_structure": "a calculated one from the Materials Project"}, "notes_on_the_results": {"notes": ["Band gap in LAK, by VASP, on the structure that r²SCAN+rVV10 gave: 2.08 eV, indirect, from W to L. The least direct gap is 2.40 eV, at L.", "Band gap in r²SCAN+rVV10 itself, by our DFT code in the ground state: 2.01 eV, indirect, from W to L."]}, "run_times": {"this_calculation": ["VASP, LAK ground state and band-edge search (9 atoms, 3×3×3 k-mesh): 77 s on 16 vCPUs (AMD EPYC)."]}}